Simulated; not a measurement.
{"formula": "Dy6FeTe2", "space_group": "P-62m", "property": "phonon-limited electrical resistivity", "method": {"name": "An attempt at harmonic phonons and their coupling to the electrons by linear response in r²SCAN, without spin–orbit coupling", "program": "our DFT code", "known_error": "In our tests, several metals that have been made had an imaginary phonon in PBEsol, and of the 48 that didn't, three had one in r²SCAN."}, "notes": ["The run wasn't on the structure given, but on the one to which it relaxes again in r²SCAN without dispersion forces or moments.", "The remaining notes are on the crystal's structure and ground state.", "Dy is calculated as trivalent, with its 4f electrons held in the core, so their moment and levels are left out. Its PAW file is pslibrary's, regenerated with an added f projector that was set by agreement with VASP.", "The ground state's values with spin–orbit coupling are our DFT code's without it, plus the changes that VASP finds in r²SCAN, since our DFT code can't add it with our PAW files that hold 4f electrons in the core.", "r²SCAN+rVV10 can give a metal moments that are too large, or that the real one lacks, and can choose the wrong order."], "structure": {"cell": {"a": 8.253, "c": 3.996}, "sites": [["Dy", "3f", 0.4004, 0, 0], ["Dy", "3g", 0.7622, 0, 0.5], ["Fe", "1a", 0, 0, 0], ["Te", "2d", "1/3", "2/3", 0.5]], "relaxed_in": "r²SCAN+rVV10", "starting_structure": "a measured one from the Crystallography Open Database"}, "values": {"resistivity_300K_microohm_cm": null}, "ground_state": {"method": "r²SCAN+rVV10", "program": "our DFT code", "energy_above_hull_meV_per_atom": 2, "magnetic_order_without_4f_moments": "ferromagnetic"}, "notes_on_the_results": {"notes": ["No value is given. The ground state has moments, which a run in PBEsol didn't keep, and this calculation is of the crystal without them.", "In r²SCAN it has an imaginary harmonic phonon, of 8.4i meV at q = (0.5, 0, 0) in the reciprocal axes of the cell that is given. The crystal may distort, or be held by its atoms' own motion, or the functional may be wrong. In that phonon, Fe has 82% of the atoms' mean square displacement and Dy 17%. That displacement is 100% in the plane of a and b. Of the mean square motion between Fe and its nearest neighbours (Dy), 17% is along the bonds and the rest across them."]}, "run_times": {"this_property": ["Our DFT code, r²SCAN single point, 2 runs (9 atoms): 14 s (54 k-points) and 30 s (468 k-points) on 4 vCPUs (AMD EPYC).", "Our DFT code, r²SCAN relaxation (9 atoms, 250 k-points, 5 steps): 15 s on 16 vCPUs (AMD EPYC).", "Our DFT code, r²SCAN DFPT electron–phonon coupling with its ground state, Boltzmann resistivity and Eliashberg equations, stopped early after an imaginary phonon (9 atoms, 324 k-points, 12-point q-mesh): 6.4 min on 60 vCPUs (Intel Xeon).", "Together these used 6.5 vCPU-hours."]}}